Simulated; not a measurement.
{"formula": "La3Ni2Sn7", "space_group": "Cmmm", "property": "plasma frequency and Fermi velocity", "method": {"name": "r²SCAN", "program": "The DFT code and BoltzTraP2 26.3.1", "known_error": "In our tests on 28 metals, its plasma frequencies missed the measured ones by 13% in the median and were mostly too high, most of all in the magnets Fe and FeSn, at 1.7 and 2.6 times the measured."}, "notes": ["BoltzTraP2 interpolated the bands from 6154 irreducible k-points. The sums over the Fermi surface are at 300 K, without spin–orbit coupling. The plasma frequency is Drude's, unscreened. All electrons are taken to have one mean free path λ, which isn't calculated. Correlations that make electrons heavier are left out."], "structure": {"cell": {"a": 4.621, "b": 27.708, "c": 4.645}, "sites": [["La", "2a", 0, 0, 0], ["La", "4j", 0, 0.3153, 0.5], ["Ni", "4i", 0, 0.1277, 0], ["Sn", "2c", 0.5, 0, 0.5], ["Sn", "4i", 0, 0.2183, 0], ["Sn", "4i", 0, 0.4101, 0], ["Sn", "4j", 0, 0.0898, 0.5]], "relaxed_in": "r²SCAN", "starting_structure": "a calculated one from the Materials Project"}, "values": {"plasma_frequency_eV": 3.25, "rms_fermi_velocity_1e5_m_per_s": 5.47, "resistivity_times_mean_free_path_1e-16_ohm_m2": 27.5, "lowest_plasma_frequency_eV": 2.31, "highest_plasma_frequency_eV": 3.98, "resistivity_times_mean_free_path_along_best_axis_1e-16_ohm_m2": 18.9, "resistivity_times_mean_free_path_along_worst_axis_1e-16_ohm_m2": 48.4}, "ground_state": {"method": "r²SCAN", "program": "dft", "energy_above_hull_meV_per_atom": 0, "magnetic_order": "none"}, "notes_on_the_results": {"notes": ["The plasma frequency is 3.98 eV along a, 3.23 along c and 2.31 along b, with a root mean square of 3.25. On their own k-mesh, these sums have 0.33 states per eV and atom at the Fermi level.", "The resistivity times λ is 18.9 × 10⁻¹⁶ Ω m² along a, 28.0 along c and 48.4 along b, with a harmonic mean of 27.5."]}, "run_times": {"this_property": ["r²SCAN single point with band energies, 15 runs (12 atoms, 243 k-points): from 13 s (bands at 60 k-points) to 80 s (bands at 1,539 k-points) on 16 vCPUs (AMD EPYC), summing to 11 min.", "BoltzTraP2, band interpolation and Boltzmann transport, 5 runs (12 atoms, 6 bands): from 3 s (60 irreducible k-points) to 25 s (2,193 irreducible k-points) on 4 vCPUs (AMD EPYC), summing to 42 s.", "BoltzTraP2, band interpolation and Boltzmann transport (12 atoms, 6 bands, 6,154 irreducible k-points): 98 s on 32 vCPUs (AMD EPYC).", "Together these used 3.9 vCPU-hours."]}}